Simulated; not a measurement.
{"formula": "SrSF", "space_group": "Cmce", "property": "infrared spectrum", "method": {"name": "r²SCAN, from the harmonic vibrations at Γ and the Born charges", "program": "dft", "known_error": "In our tests of r²SCAN on 200 measured infrared and Raman lines of 41 crystals, half of the frequencies were within 1.6% and nine in ten within 7%, soft ones worst, but no intensity was compared with a measurement."}, "notes": ["By symmetry, the optical modes are 4Ag + 5B1g + 4B2g + 5B3g, seen in Raman spectra alone; 5B1u + 4B2u + 3B3u, seen in infrared spectra alone; and 3Au, seen in neither.", "Only a few kinds of bond are examined in naming a mode's motion, so it may also stretch others.", "The lines are at their harmonic, transverse frequencies. Stability away from Γ wasn't calculated. Intensities are areas, averaged over directions and for a mole of the formula as it's written. A relative one has the largest as 100, and is null where symmetry forbids the line. Brackets give the direction of the field that is absorbed. Only the main shares of the kinetic energy are given.", "The remaining notes are on the crystal's structure and ground state.", "The gap in r²SCAN is typically 20 to 30% too narrow, by our tests."], "caution": "Some of these results are doubtful; see the notes after them.", "values": {"infrared_active_lines": 12, "strongest_line_cm-1": 218, "its_intensity_km_per_mol": 154, "total_intensity_km_per_mol": 632, "highest_polar_longitudinal_frequency_cm-1": 348, "lines": [{"frequency_cm-1": 94, "symmetry": "B3g", "relative_intensity": null, "raman_active": true, "kinetic_energy": "Sr 53%, S 45%"}, {"frequency_cm-1": 109, "symmetry": "B1g", "relative_intensity": null, "raman_active": true, "kinetic_energy": "Sr 90%"}, {"frequency_cm-1": 113, "symmetry": "Au", "relative_intensity": null, "raman_active": false, "kinetic_energy": "Sr 97%"}, {"frequency_cm-1": 117, "symmetry": "B2g", "relative_intensity": null, "raman_active": true, "kinetic_energy": "Sr 97%"}, {"frequency_cm-1": 117, "symmetry": "B1u (∥ c)", "relative_intensity": 5, "raman_active": false, "kinetic_energy": "Sr 48%, S 46%"}, {"frequency_cm-1": 118, "symmetry": "B1g", "relative_intensity": null, "raman_active": true, "kinetic_energy": "Sr 98%"}, {"frequency_cm-1": 122, "symmetry": "B2u (∥ b)", "relative_intensity": 16, "raman_active": false, "kinetic_energy": "S 80%", "motion": "shifts S₂ groups"}, {"frequency_cm-1": 125, "symmetry": "B1u (∥ c)", "relative_intensity": 10, "raman_active": false, "kinetic_energy": "Sr 59%, S 33%"}, {"frequency_cm-1": 156, "symmetry": "B2g", "relative_intensity": null, "raman_active": true, "kinetic_energy": "Sr 72%, S 27%"}, {"frequency_cm-1": 159, "symmetry": "Au", "relative_intensity": null, "raman_active": false, "kinetic_energy": "S 97%", "motion": "shifts S₂ groups"}, {"frequency_cm-1": 166, "symmetry": "B3u (∥ a)", "relative_intensity": 93, "raman_active": false, "kinetic_energy": "S 54%, Sr 33%"}, {"frequency_cm-1": 167, "symmetry": "B3g", "relative_intensity": null, "raman_active": true, "kinetic_energy": "S 53%, Sr 46%"}, {"frequency_cm-1": 168, "symmetry": "B2u (∥ b)", "relative_intensity": 0, "raman_active": false, "kinetic_energy": "Sr 84%"}, {"frequency_cm-1": 178, "symmetry": "B1g", "relative_intensity": null, "raman_active": true, "kinetic_energy": "S 66%, F 31%", "motion": "turns S₂ groups"}, {"frequency_cm-1": 182, "symmetry": "Ag", "relative_intensity": null, "raman_active": true, "kinetic_energy": "Sr 50%, F 49%"}, {"frequency_cm-1": 184, "symmetry": "B3u (∥ a)", "relative_intensity": 1, "raman_active": false, "kinetic_energy": "F 91%"}, {"frequency_cm-1": 194, "symmetry": "B1u (∥ c)", "relative_intensity": 48, "raman_active": false, "kinetic_energy": "S 67%, F 23%", "motion": "shifts S₂ groups"}, {"frequency_cm-1": 195, "symmetry": "Ag", "relative_intensity": null, "raman_active": true, "kinetic_energy": "F 51%, Sr 49%"}, {"frequency_cm-1": 197, "symmetry": "B1u (∥ c)", "relative_intensity": 22, "raman_active": false, "kinetic_energy": "F 62%, S 29%"}, {"frequency_cm-1": 198, "symmetry": "B2u (∥ b)", "relative_intensity": 14, "raman_active": false, "kinetic_energy": "S 86%", "motion": "shifts S₂ groups"}, {"frequency_cm-1": 201, "symmetry": "B2g", "relative_intensity": null, "raman_active": true, "kinetic_energy": "S 70%, Sr 29%", "motion": "turns S₂ groups"}, {"frequency_cm-1": 214, "symmetry": "B3g", "relative_intensity": null, "raman_active": true, "kinetic_energy": "F 99%"}, {"frequency_cm-1": 218, "symmetry": "B2u (∥ b)", "relative_intensity": 100, "raman_active": false, "kinetic_energy": "F 73%, Sr 26%"}, {"frequency_cm-1": 226, "symmetry": "B1g", "relative_intensity": null, "raman_active": true, "kinetic_energy": "F 73%, S 22%"}, {"frequency_cm-1": 242, "symmetry": "B1u (∥ c)", "relative_intensity": 45, "raman_active": false, "kinetic_energy": "F 88%"}, {"frequency_cm-1": 247, "symmetry": "Ag", "relative_intensity": null, "raman_active": true, "kinetic_energy": "S 100%", "motion": "turns S₂ groups"}, {"frequency_cm-1": 268, "symmetry": "B2g", "relative_intensity": null, "raman_active": true, "kinetic_energy": "F 96%"}, {"frequency_cm-1": 276, "symmetry": "B3u (∥ a)", "relative_intensity": 57, "raman_active": false, "kinetic_energy": "F 82%"}, {"frequency_cm-1": 277, "symmetry": "B1g", "relative_intensity": null, "raman_active": true, "kinetic_energy": "F 93%"}, {"frequency_cm-1": 300, "symmetry": "Au", "relative_intensity": null, "raman_active": false, "kinetic_energy": "F 98%"}, {"frequency_cm-1": 306, "symmetry": "B3g", "relative_intensity": null, "raman_active": true, "kinetic_energy": "F 98%"}, {"frequency_cm-1": 481, "symmetry": "Ag", "relative_intensity": null, "raman_active": true, "kinetic_energy": "S 100%", "motion": "stretches S–S"}, {"frequency_cm-1": 494, "symmetry": "B3g", "relative_intensity": null, "raman_active": true, "kinetic_energy": "S 100%", "motion": "stretches S–S"}]}, "structure": {"cell": {"a": 13.201, "b": 6.047, "c": 6.042}, "sites": [["Sr", "8d", 0.1489, 0, 0], ["S", "8f", 0, 0.1234, 0.3766], ["F", "8e", 0.25, 0.2573, 0.25]], "relaxed_in": "r²SCAN", "starting_structure": "a calculated one from the Alexandria database"}, "ground_state": {"method": "r²SCAN", "program": "dft", "energy_above_hull_meV_per_atom": 13, "magnetic_order": "none"}, "notes_on_the_results": {"notes": ["The second strongest line, at 166 cm⁻¹, is 93% as strong as the strongest, so a small error could make them change places.", "The Born charges, as means over directions and each element's atoms, are 2.50 for Sr, −1.13 for S and −1.37 for F. A line's dipole needn't follow from the mean Born charges, since their principal values run from −1.64 to −0.74 for S."]}, "run_times": {"this_property": ["r²SCAN DFPT Γ-point phonons, permittivity and Born charges with their ground state (12 atoms, 64 k-points, further k-points of its own for the field's response): 41 s on 16 vCPUs (AMD EPYC)."]}}